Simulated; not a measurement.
{"material": "amorphous SiO₂/largely crystalline HfO₂ with an oxide layer of 50% Ta and 50% V", "family": "dipole layers between amorphous silica and largely crystalline hafnia", "design": {"dopant": "Ta", "codopant": "V", "share": 50}, "added_cations_1e14_per_cm2": {"Ta": 3.63, "V": 3.63}, "method": "Learned potentials made this structure. NEP89 quenched the two films, and PET-MAD relaxed them, and then, with every mass set to 25 u, melted the middle of the stack at 5000 K, held it at 3200 K for 4.5 ps, cooled it to 1400 K in 9 ps and then to 100 K, and relaxed it. r²SCAN at 500 eV (PAW, Γ point, dipole correction) then relaxed it for up to 12 steps, towards 0.12 eV/Å. Atoms tagged 0 stayed where the potentials put them, and those tagged 2 moved as one body. The undoped stacks' and crystalline oxides' values were calculated beforehand in the DFT code, with the same PAW files. A threshold shift is the vacuum step of a blank, which is the same stack with a layer of HfO₂, less this stack's.", "check_against_measurements": "This method missed its check: for six elements, differences between mean shifts were 0.32 V off, where 0.25 was allowed and predicting no change gives 0.44. That supports a large change's direction, and not its size. The other quantities are unchecked. No measured shift was compared for V.", "limits": "There is no silicon channel, gate metal or fixed charge, and the layer was put at the interface by hand. The potentials have no explicit long-range electrostatics. PET-MAD's energies favour large dipoles more than r²SCAN's do, so it probably exaggerates differences between layers. The slab's free faces can set its gap. The melt's height is fixed by an assumed volume for each oxide, which the added thickness mostly repeats.", "note": "This is one small glass. Its step scatters from glass to glass by 0.6 to 1.2 V, depending on the layer, so only the mean of many is a prediction. A state's shares are as the DFT code divides it among the atoms, and another division would give other shares.", "zero_of_the_shifts": "The blank only adds HfO₂ to HfO₂, which should shift nothing, yet its vacuum step lies 0.26 ± 0.05 V from that of the stack with no layer, for an unknown cause. So the zero of these shifts is unsure by about that much, and those from the blank were mostly more negative than the measured ones.", "threshold_shift_of_all_cells_V": {"mean": -0.324, "standard_error": 0.056, "cells": 124, "mean_from_the_stack_with_no_layer": -0.07}, "r2SCAN": {"vacuum_step_hafnia_less_silica_eV": -0.567, "slab_gap_eV": 1.447, "highest_filled_state_shares": {"Si": 0.0, "O": 0.95, "Hf": 0.05, "V": 0.0, "Ta": 0.0}, "lowest_empty_state_shares": {"Si": 0.0, "O": 0.28, "Hf": 0.02, "V": 0.7, "Ta": 0.01}, "threshold_shift_V": -0.977, "largest_force_left_eV_per_angstrom": 1.004, "dopants": {"Ta": {"effective_coordination_number": 5.14, "oxygen_bond_angstrom": 1.94, "share_of_its_oxygens_on_Si": 0.35, "share_of_its_oxygens_on_Hf": 0.41}, "V": {"effective_coordination_number": 3.72, "oxygen_bond_angstrom": 1.722, "share_of_its_oxygens_on_Si": 0.19, "share_of_its_oxygens_on_Hf": 0.62}}, "Si_O_Si_bridges": 44, "oxygens_on_one_Si": 8, "O_O_bonds": 0}, "structure_from_the_learned_potentials": {"cell_angstrom": [10.5, 10.5, 30.0], "elements": "Si O Si Si Si O O O O Si O O Si O O O O O Si O O Si O O Si Si O Si O Si O O O O Si O O Si O Si O O O Si Si O Si Si Si O Si O O O Si O O O O O O O O Si O O O O O Si O O Hf O Hf O O O O O O Hf O O O Hf Hf O Hf O O Hf Hf Hf O O Hf O Hf O O Hf Hf Hf O Hf O O O Hf O O Hf Hf Hf O O O O O O Hf O O Hf O O O O O O O O O O Hf O O Hf Hf O O O O O O O O O V O O O O O O O Ta O O Ta V O O O O Ta V Ta O V O", "tags": "0000100111000100000111001101100111011011100001101100001110011011110010002212121222122121222221112111211221222211221221211221112222211111121111111111111111111111111111111111", "positions_angstrom": [[8.664, 9.329, 6.308], [10.185, 8.838, 6.247], [7.684, 6.596, 6.161], [7.259, 2.282, 8.587], [7.624, 8.843, 11.712], [2.057, 10.131, 6.229], [5.978, 1.662, 7.793], [2.223, 5.825, 11.144], [4.084, 6.356, 12.699], [2.794, 2.388, 9.121], [9.453, 3.037, 5.314], [3.985, 9.291, 7.704], [4.941, 5.082, 6.334], [10.106, 10.237, 9.558], [10.035, 4.465, 7.563], [1.264, 8.725, 8.293], [8.048, 9.364, 7.828], [1.68, 3.224, 8.36], [7.469, 8.053, 8.628], [3.955, 0.826, 11.859], [3.742, 7.458, 9.97], [2.371, 0.768, 11.456], [6.226, 5.941, 5.818], [8.746, 0.332, 5.698], [5.229, 4.348, 9.26], [3.768, 6.26, 11.099], [8.416, 2.32, 7.472], [9.08, 0.576, 10.496], [4.177, 3.142, 9.332], [5.539, 1.998, 6.248], [4.389, 0.881, 5.977], [1.105, 8.067, 16.421], [0.422, 7.779, 10.51], [7.802, 1.238, 9.738], [3.386, 0.126, 7.018], [2.135, 2.063, 10.547], [0.232, 5.123, 9.85], [2.026, 5.938, 6.182], [7.854, 10.394, 14.676], [4.805, 9.954, 11.631], [6.734, 3.692, 9.226], [6.88, 1.986, 5.325], [7.811, 8.13, 5.56], [4.512, 8.522, 9.006], [0.859, 4.606, 8.477], [8.75, 10.01, 11.698], [0.116, 1.998, 12.574], [1.22, 8.806, 6.671], [0.668, 6.234, 10.934], [4.928, 5.249, 10.568], [9.922, 4.499, 5.934], [8.8, 5.603, 5.539], [1.813, 5.718, 7.783], [5.887, 7.891, 8.487], [4.264, 6.115, 14.289], [9.849, 1.818, 11.175], [6.32, 9.736, 12.11], [4.932, 5.23, 7.938], [3.539, 5.602, 5.716], [1.979, 9.917, 10.634], [1.35, 0.95, 12.713], [0.9, 5.006, 5.418], [4.846, 9.722, 10.049], [0.816, 9.163, 9.768], [7.726, 8.149, 10.235], [7.654, 7.636, 12.83], [4.967, 3.49, 6.024], [1.839, 7.519, 5.929], [0.409, 7.268, 18.861], [8.409, 1.913, 5.901], [7.998, 6.759, 7.776], [3.024, 1.074, 8.262], [6.3, 5.297, 23.16], [7.412, 3.547, 22.869], [10.385, 10.416, 20.488], [10.133, 0.045, 22.672], [6.349, 7.935, 15.525], [7.742, 1.798, 24.683], [8.789, 5.142, 20.044], [4.934, 1.795, 24.635], [10.132, 3.54, 22.668], [3.636, 0.044, 24.258], [0.986, 8.69, 20.996], [2.164, 0.044, 22.866], [7.413, 0.049, 22.87], [9.466, 7.16, 17.239], [1.048, 1.794, 23.149], [2.244, 4.636, 17.573], [1.05, 8.794, 23.151], [2.492, 8.795, 24.681], [2.491, 1.797, 24.675], [8.888, 3.544, 24.256], [1.05, 5.293, 23.15], [7.085, 5.658, 18.898], [8.369, 1.796, 16.589], [10.251, 5.954, 12.226], [6.301, 8.799, 23.158], [0.97, 9.985, 18.718], [7.817, 1.861, 18.757], [8.935, 7.612, 15.282], [4.884, 0.047, 22.676], [2.214, 8.398, 19.319], [1.607, 10.262, 16.815], [8.887, 0.047, 24.258], [7.744, 5.296, 24.686], [5.264, 3.686, 20.489], [10.186, 1.795, 24.628], [4.934, 5.296, 24.634], [2.162, 7.044, 22.868], [6.298, 1.798, 23.159], [5.818, 10.096, 16.547], [0.194, 5.59, 16.785], [3.636, 7.044, 24.26], [3.634, 3.544, 24.259], [7.576, 9.13, 19.404], [10.131, 7.043, 22.668], [4.934, 8.794, 24.631], [3.928, 8.969, 12.573], [2.491, 5.294, 24.68], [1.663, 1.788, 17.057], [10.044, 3.15, 18.447], [8.89, 7.045, 24.259], [7.744, 8.801, 24.685], [8.242, 9.087, 17.267], [10.054, 3.544, 20.579], [3.32, 3.896, 19.952], [4.883, 7.045, 22.675], [10.186, 5.293, 24.625], [4.883, 3.545, 22.676], [2.163, 3.546, 22.863], [10.186, 8.79, 24.627], [3.294, 9.467, 17.66], [8.391, 7.278, 19.058], [2.989, 6.568, 20.055], [4.975, 5.317, 18.651], [4.727, 8.256, 17.007], [8.483, 2.339, 20.514], [7.412, 7.048, 22.875], [5.054, 10.476, 20.603], [9.893, 6.9, 20.556], [6.392, 0.372, 19.031], [6.646, 3.527, 18.883], [6.24, 5.291, 20.961], [3.212, 6.947, 17.6], [3.332, 5.216, 15.236], [3.719, 7.589, 15.026], [0.639, 5.278, 21.032], [6.26, 8.981, 20.966], [1.15, 6.08, 14.429], [3.335, 5.336, 18.984], [8.984, 8.86, 20.824], [5.97, 7.817, 18.422], [1.421, 8.523, 13.447], [0.667, 3.505, 12.692], [7.887, 5.866, 17.041], [5.712, 1.844, 21.057], [9.471, 1.846, 13.736], [0.795, 3.425, 17.101], [5.832, 5.788, 14.475], [2.756, 10.202, 15.063], [1.898, 6.318, 16.228], [9.067, 1.048, 15.24], [0.214, 3.522, 15.338], [8.576, 5.063, 14.144], [8.952, 0.191, 19.105], [0.675, 1.772, 20.955], [7.585, 6.641, 14.443], [7.195, 9.4, 15.958], [10.442, 4.864, 13.789], [3.372, 9.652, 20.28], [2.855, 8.912, 13.964], [10.345, 0.134, 15.742]]}, "structure_after_r2SCAN": {"cell_angstrom": [10.5, 10.5, 30.0], "elements": "Si O Si Si Si O O O O Si O O Si O O O O O Si O O Si O O Si Si O Si O Si O O O O Si O O Si O Si O O O Si Si O Si Si Si O Si O O O Si O O O O O O O O Si O O O O O Si O O Hf O Hf O O O O O O Hf O O O Hf Hf O Hf O O Hf Hf Hf O O Hf O Hf O O Hf Hf Hf O Hf O O O Hf O O Hf Hf Hf O O O O O O Hf O O Hf O O O O O O O O O O Hf O O Hf Hf O O O O O O O O O V O O O O O O O Ta O O Ta V O O O O Ta V Ta O V O", "tags": "0000100111000100000111001101100111011011100001101100001110011011110010002212121222122121222221112111211221222211221221211221112222211111121111111111111111111111111111111111", "positions_angstrom": [[8.664, 9.329, 6.308], [10.185, 8.838, 6.247], [7.684, 6.596, 6.161], [7.259, 2.282, 8.587], [7.652, 8.894, 11.704], [2.057, 10.131, 6.229], [5.978, 1.662, 7.793], [2.336, 5.845, 11.239], [4.457, 6.471, 12.521], [2.8, 2.386, 9.121], [9.453, 3.037, 5.314], [3.985, 9.291, 7.704], [4.941, 5.082, 6.334], [10.12, 10.251, 9.668], [10.035, 4.465, 7.563], [1.264, 8.725, 8.293], [8.048, 9.364, 7.828], [1.68, 3.224, 8.36], [7.469, 8.053, 8.628], [3.999, 0.761, 11.909], [3.721, 7.4, 9.863], [2.422, 0.748, 11.483], [6.226, 5.941, 5.818], [8.746, 0.332, 5.698], [5.25, 4.32, 9.223], [3.87, 6.268, 11.036], [8.416, 2.32, 7.472], [9.115, 0.682, 10.553], [4.2, 3.118, 9.285], [5.539, 1.998, 6.248], [4.389, 0.881, 5.977], [1.937, 8.238, 16.173], [0.498, 7.768, 10.536], [7.849, 1.308, 9.75], [3.386, 0.126, 7.018], [2.209, 2.051, 10.566], [0.325, 5.128, 9.891], [2.026, 5.938, 6.182], [8.768, 10.817, 14.995], [4.717, 9.804, 11.739], [6.76, 3.706, 9.186], [6.88, 1.986, 5.325], [7.811, 8.13, 5.56], [4.512, 8.522, 9.006], [0.859, 4.606, 8.477], [8.607, 10.186, 11.726], [0.272, 2.164, 12.576], [1.22, 8.806, 6.671], [0.779, 6.234, 10.988], [4.981, 5.216, 10.514], [9.922, 4.499, 5.934], [8.8, 5.603, 5.539], [1.813, 5.718, 7.783], [5.887, 7.891, 8.487], [4.739, 6.312, 14.088], [9.893, 1.931, 11.236], [6.225, 9.465, 12.21], [4.932, 5.23, 7.938], [3.539, 5.602, 5.716], [2.018, 9.927, 10.614], [1.372, 0.975, 12.703], [0.9, 5.006, 5.418], [4.822, 9.64, 10.133], [0.841, 9.166, 9.791], [7.754, 8.19, 10.229], [8.098, 7.808, 12.822], [4.967, 3.49, 6.024], [1.839, 7.519, 5.929], [1.342, 7.831, 18.872], [8.409, 1.913, 5.901], [7.998, 6.759, 7.776], [3.024, 1.074, 8.262], [7.281, 5.941, 23.28], [8.392, 4.191, 22.99], [11.2, 11.126, 20.604], [11.114, 0.689, 22.792], [6.971, 8.086, 15.687], [8.723, 2.442, 24.804], [9.749, 5.684, 20.289], [5.914, 2.439, 24.756], [11.113, 4.184, 22.788], [4.616, 0.688, 24.379], [1.906, 9.396, 21.107], [3.144, 0.688, 22.987], [8.394, 0.693, 22.99], [10.367, 7.533, 17.292], [2.029, 2.438, 23.269], [3.084, 5.014, 17.665], [2.031, 9.438, 23.272], [3.472, 9.439, 24.802], [3.471, 2.441, 24.795], [9.868, 4.188, 24.377], [2.03, 5.937, 23.27], [8.03, 6.198, 19.15], [8.949, 2.367, 16.842], [10.436, 5.971, 12.329], [7.281, 9.443, 23.278], [1.825, 10.641, 18.792], [8.633, 2.377, 19.017], [9.405, 8.042, 15.36], [5.865, 0.691, 22.796], [3.039, 9.105, 19.466], [2.479, 10.906, 16.895], [9.868, 0.691, 24.379], [8.725, 5.94, 24.806], [6.119, 4.325, 20.649], [11.166, 2.439, 24.748], [5.915, 5.94, 24.755], [3.143, 7.688, 22.988], [7.278, 2.442, 23.279], [6.82, 10.28, 16.662], [1.036, 5.853, 16.859], [4.617, 7.688, 24.38], [4.614, 4.188, 24.379], [8.511, 9.63, 19.514], [11.111, 7.687, 22.788], [5.914, 9.438, 24.752], [3.686, 8.947, 12.636], [3.472, 5.938, 24.801], [2.684, 2.35, 17.086], [10.949, 3.565, 18.624], [9.87, 7.689, 24.38], [8.724, 9.445, 24.806], [9.247, 9.458, 17.377], [11.033, 4.11, 20.746], [4.153, 4.532, 20.1], [5.863, 7.689, 22.795], [11.166, 5.937, 24.745], [5.863, 4.189, 22.797], [3.144, 4.19, 22.984], [11.166, 9.434, 24.748], [4.025, 9.724, 17.625], [9.374, 7.781, 19.205], [3.939, 7.246, 19.822], [5.912, 5.712, 18.776], [5.686, 8.594, 17.234], [9.607, 2.676, 20.734], [8.393, 7.692, 22.996], [6.013, 11.092, 20.738], [10.87, 7.479, 20.662], [7.261, 0.868, 19.123], [7.659, 4.107, 19.182], [7.137, 5.911, 21.115], [4.326, 7.06, 17.272], [3.97, 5.279, 15.063], [4.056, 7.668, 14.784], [1.638, 5.898, 21.132], [7.218, 9.604, 21.103], [1.674, 6.046, 14.424], [4.24, 5.832, 18.961], [9.93, 9.445, 20.924], [6.914, 8.234, 18.678], [1.273, 8.832, 13.674], [1.041, 3.582, 12.702], [8.857, 6.245, 17.311], [6.726, 2.478, 21.116], [9.734, 2.289, 13.832], [1.544, 3.854, 17.197], [6.34, 6.112, 14.255], [3.022, 10.487, 14.982], [2.818, 6.508, 16.162], [9.793, 1.725, 15.542], [0.586, 3.597, 15.566], [9.099, 5.368, 14.508], [9.815, 0.704, 19.139], [1.723, 2.391, 21.082], [8.06, 6.929, 14.474], [8.222, 9.564, 16.027], [10.874, 4.932, 13.885], [4.348, 10.349, 20.227], [2.751, 9.01, 14.192], [11.092, 0.855, 16.1]]}, "run_times": ["melt and quench of 2 cells with the learned potential PET-MAD, 64 runs (172 atoms): 1,992 to 7,139 s each on 4 vCPUs (AMD EPYC, Intel Xeon).", "r²SCAN relaxation, 128 runs (172 atoms): 123 to 1,000 s each on 16 vCPUs (AMD EPYC, Intel Xeon).", "HSE06 single point, 4 runs (172 atoms): 624 to 1,039 s each on 16 vCPUs (AMD EPYC, Intel Xeon)."]}